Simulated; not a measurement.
{"formula": "CaFe3Si4O12", "space_group": "C2", "property": "lattice thermal conductivity", "of": {"temperature_K": 300}, "method": {"name": "harmonic phonons by finite displacements in r²SCAN+U", "program": "Our DFT code for the forces and phonopy 4.13 for the interpolation, with our own scripts for the force constants and sums", "known_error": "In our tests of r²SCAN, 11 of 136 crystals with a measured structure had an imaginary mode, and in 7 crystals whose lowest mode was at 20i to 73i cm⁻¹, VASP's lay within 9 cm⁻¹ of it."}, "notes": ["Wavevectors q are in the reciprocal axes of the conventional cell.", "The remaining notes are on the crystal's structure and ground state.", "In our tests on oxides, the gap in r²SCAN with a U missed measured ones by 0.5 eV on average, and was about as often too wide as too narrow.", "r²SCAN+U can choose the wrong magnetic order, or give one to a crystal that really has none."], "structure": {"cell": {"a": 9.795, "b": 9.069, "c": 5.246, "beta": 106.13}, "sites": [["Ca", "2a", 0, 0.0016, 0], ["Fe", "2a", 0, 0.6129, 0], ["Fe", "2b", 0, 0.4415, 0.5], ["Fe", "2b", 0, 0.7994, 0.5], ["Si", "4c", 0.2042, 0.2898, 1.0015], ["Si", "4c", 0.2087, 0.1099, 0.51], ["O", "4c", 0.1185, 0.4378, 0.8825], ["O", "4c", 0.1195, 0.615, 0.4034], ["O", "4c", 0.1249, 0.7958, 0.9086], ["O", "4c", 0.138, 0.954, 0.4193], ["O", "4c", 0.1473, 0.221, 0.2477], ["O", "4c", 0.1507, 0.1669, 0.7597]], "relaxed_in": "r²SCAN+U (U = 2.5 eV on Fe)", "starting_structure": "a calculated one from the Materials Project"}, "values": {"conductivity_W_per_m_K": null}, "ground_state": {"method": "r²SCAN+U", "program": "our DFT code", "energy_above_hull_meV_per_atom": 7, "magnetic_order": "antiferromagnetic"}, "notes_on_the_results": {"notes": ["No conductivity was calculated, since the Boltzmann equation needs every phonon to be real.", "There are imaginary modes at 5 of the 6 wavevectors that were calculated. The lowest calculated mode is 314i cm⁻¹ at the zone-boundary point q = (1, 0, 0). It has 80% of its kinetic energy on O. O moves furthest. So the crystal, as calculated, would distort at 0 K."]}, "run_times": {"this_property": ["Our DFT code, r²SCAN+U single point, 58 runs (40 atoms, 48 k-points, spin-polarised): 3.6 to 16 min each on 4 vCPUs, summing to 7.3 h.", "Our DFT code, r²SCAN+U single point, 174 runs (spin-polarised): from 65 s (40 atoms, 48 k-points) to 9.0 min (80 atoms, 24 k-points) on 16 vCPUs, summing to 9.8 h.", "Our DFT code, r²SCAN+U single point, 45 runs (spin-polarised): from 6 s (40 atoms, 48 k-points) to 12 s (80 atoms, 24 k-points) on one H100 GPU, summing to 7.0 min.", "Our DFT code, PBEsol+U single point, 3 runs (40 atoms, spin-polarised): from 64 s to 2.4 min (both of those: 24 k-points) on 4 vCPUs, summing to 5.5 min.", "Our DFT code, PBEsol+U search for the lowest filling of the orbitals (40 atoms, 6 k-points, spin-polarised, light settings): 2.6 min on 4 vCPUs (Intel Xeon Platinum 8488C).", "Our DFT code, PBEsol+U relaxation (40 atoms, 24 k-points, spin-polarised, 6 steps): 6 s on one H100 GPU.", "Our DFT code, PBEsol+U single point with band energies (40 atoms, 84 k-points, bands at 81 k-points, spin-polarised): 4.1 min on 4 vCPUs (AMD EPYC 9R45).", "Our DFT code, PBEsol+U single point with band energies (40 atoms, 84 k-points, bands at 25 k-points, spin-polarised): 41 s on 16 vCPUs (AMD EPYC).", "Our DFT code, PBEsol+U DFPT permittivity and Born charges with their ground state (40 atoms, 45 k-points, 96-point k-mesh for the field's response in a reduced basis, spin-polarised): 23 min on 16 vCPUs (Intel Xeon).", "phonopy, phonon spectrum and thermal properties from given force constants (20 atoms): 6 s on 4 vCPUs (AMD EPYC).", "phonopy, phonon density of states from given force constants (20 atoms): 3 s on 4 vCPUs (AMD EPYC).", "Together these used 193 vCPU-hours and 7.0 min of an H100."]}}